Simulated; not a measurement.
{"formula": "CdIn2CrCl6", "space_group": "I4/m", "property": "band gap", "method": {"name": "HSE06, without phonons or spin–orbit coupling", "program": "dft", "known_error": "In our tests on 44 magnetic insulators of 3d metals, HSE06 missed the measured gap, mostly an edge of absorption, by 0.7 eV on average, and was usually too wide."}, "notes": ["The least direct gap is taken within one spin.", "Excitations within a partly filled d shell can absorb light far below this gap.", "HSE06 with spin–orbit coupling isn't set up here for magnets.", "Spin–orbit coupling, which is left out, may change this gap.", "Coordinates of k are in the reciprocal axes of the conventional cell.", "The remaining notes are on the crystal's structure and ground state.", "r²SCAN+U+rVV10 can choose the wrong magnetic order, or give one to a crystal that really has none."], "structure": {"cell": {"a": 6.89, "c": 10.701}, "sites": [["Cd", "2a", 0, 0, 0], ["In", "4d", 0, 0.5, 0.25], ["Cr", "2b", 0, 0, 0.5], ["Cl", "4e", 0, 0, 0.2397], ["Cl", "8h", 0.1999, 0.3266, 0]], "relaxed_in": "r²SCAN+U+rVV10 (U = 1 eV on Cr)", "starting_structure": "a calculated one from the Open Quantum Materials Database"}, "values": {"band_gap_eV": 2.51, "gap_type": "indirect", "valence_top_at": "Γ", "conduction_bottom_at": "zone-boundary point k = (0.5, 0.5, 0.5)", "least_direct_gap_eV": 2.88, "least_direct_gap_at": "zone-boundary point k = (0.5, 0.5, 0.5)", "band_gap_with_spin_orbit_eV": null, "sizes_of_the_largest_moments_within_atomic_spheres_μB": {"Cr": 3.44}}, "ground_state": {"method": "r²SCAN+U+rVV10", "program": "dft", "energy_above_hull_meV_per_atom": 27, "band_gap_eV": 1.11, "magnetic_order": "ferromagnetic"}, "notes_on_the_results": {"notes": ["Both edges belong to the majority spin."]}, "run_times": {"this_property": ["HSE06 single point with band energies (10 atoms, 3×3×3 k-mesh, bands at 3 k-points, spin-polarised): 36 s on 16 vCPUs (Intel Xeon)."]}}